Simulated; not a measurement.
{"formula": "TlLu(SeO4)2", "space_group": "P-3m1", "property": "spin–orbit splittings at the band edges", "method": {"name": "r²SCAN with spin–orbit coupling", "program": "dft", "known_error": "In our tests on 11 semiconductors with no atom heavier than tellurium, r²SCAN's split-off energies were typically 5% under the measured ones (in Carrier and Wei, arXiv:cond-mat/0403409), while its gaps are usually too narrow, and its spin splittings have had only one test against measurement (Sakano et al., arXiv:1205.3005)."}, "notes": ["The bands, and so the gap, were made self-consistent with spin–orbit coupling, with no atom moved.", "The crystal has an inversion, which with time reversal keeps every level twofold, so no band's spins are split.", "r²SCAN puts lutetium's filled 4f level too high, so it may form the valence top here or mix into it, where a real crystal's doesn't.", "The remaining notes are on the crystal's structure and ground state.", "The gap in r²SCAN is typically 20 to 30% too narrow, by our tests."], "structure": {"cell": {"a": 5.619, "c": 7.904}, "sites": [["Tl", "1a", 0, 0, 0], ["Lu", "1b", 0, 0, 0.5], ["Se", "2d", "1/3", "2/3", 0.2546], ["O", "2d", "1/3", "2/3", 0.0508], ["O", "6i", 0.1752, 0.8248, 0.329]], "relaxed_in": "r²SCAN", "starting_structure": "a calculated one, made by putting other elements into a structure from the Materials Project or the Crystallography Open Database and relaxing it with the learned potential PET-OMat"}, "values": {"r²SCAN_gap_without_the_coupling_eV": 4.7, "r²SCAN_gap_with_the_coupling_eV": 4.63, "valence_top_at": "K", "conduction_bottom_at": "A", "valence_spin_splitting_meV": 0, "valence_spin_splitting_coefficient_α_eV_Å": 0, "conduction_spin_splitting_meV": 0, "conduction_spin_splitting_coefficient_α_eV_Å": 0}, "ground_state": {"method": "r²SCAN", "program": "dft", "energy_above_hull_meV_per_atom": 14, "magnetic_order": "none"}, "notes_on_the_results": {"notes": ["Without the coupling, neither edge is a threefold level that lies clear of the other bands, so no split-off energy is given.", "The remaining notes are on the crystal's structure and ground state.", "The crystal lies 14 meV per atom above another structure of this formula, one built by analogy with a form of TlAlSe₂O₈, in space group C2/m."]}, "run_times": {"this_property": ["r²SCAN+SOC single point with band energies (12 atoms, 48 k-points, with a search for the band edges over many further k-points): 10 s on 16 vCPUs (Intel Xeon)."]}}